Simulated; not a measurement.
{"formula": "Ga2Sn2S5", "space_group": "Pna2_1", "property": "Mössbauer parameters", "of": {"nucleus": "119Sn"}, "method": {"name": "r²SCAN", "program": "dft", "known_error": "In our tests its isomer shifts missed 27 measured ones by 0.12 mm/s on average, and its splittings were typically a quarter off, and too large for tin(II)."}, "notes": ["The parameters are for atoms at rest. Velocities are for the γ ray of 23.87 keV. The splitting has the sign of eQVzz, for the excited level's tabulated quadrupole moment Q of −132 mb (Stone, IAEA, INDC(NDS)-0833, 2021). A site's number counts its element's sites in the structure's order.", "The isomer shift is against CaSnO₃ or SnO₂, from the density at the nucleus by a straight line that is fitted to the measured shifts of 27 sites. How well it ranks similar crystals hasn't been tested.", "Spin–orbit coupling is left out, which can move the gradients at and beside Sn. In our tests it moved some heavy elements' by next to nothing, and Bi's in Bi₂Se₃ by over half.", "The remaining notes are on the crystal's structure and ground state.", "The gap in r²SCAN is typically 20 to 30% too narrow, by our tests."], "values": {"sites": {"Sn1": {"isomer_shift_mm_per_s": 3.45, "quadrupole_splitting_mm_per_s": 1.08, "Vzz_1e21_V_per_m2": -12.9, "asymmetry": 0.31, "Vzz_axis": "at 44° to its shortest bond (to S)"}, "Sn2": {"isomer_shift_mm_per_s": 3.52, "quadrupole_splitting_mm_per_s": 1.01, "Vzz_1e21_V_per_m2": -12.2, "asymmetry": 0.13, "Vzz_axis": "at 41° to its shortest bond (to S)"}}, "mean_isomer_shift_mm_per_s": 3.48}, "structure": {"cell": {"a": 12.554, "b": 6.328, "c": 10.973}, "sites": [["Ga", "4a", 0.1815, 0.1546, 0], ["Ga", "4a", 0.2307, 0.6471, 0.1663], ["Sn", "4a", 0.0215, 0.4469, 0.5256], ["Sn", "4a", 0.0377, 0.0496, 0.297], ["S", "4a", 0.0059, 0.1438, 0.0588], ["S", "4a", 0.0597, 0.6469, 0.2416], ["S", "4a", 0.1736, 0.9802, 0.8157], ["S", "4a", 0.2131, 0.4904, 0.6424], ["S", "4a", 0.228, 0.4956, 0.9799]], "relaxed_in": "r²SCAN", "starting_structure": "a measured one from the Crystallography Open Database"}, "ground_state": {"method": "r²SCAN", "program": "dft", "energy_above_hull_meV_per_atom": 0, "magnetic_order": "none"}, "notes_on_the_results": {"notes": ["By Löwdin's projections, Sn1's valence shell holds 1.80 s and 1.66 p electrons, of which the p orbital along the axis of Vzz holds 0.67 electrons, and the two across it 0.49 each on average; Sn2's valence shell holds 1.82 s and 1.65 p electrons, of which the p orbital along the axis of Vzz holds 0.66 electrons, and the two across it 0.50 each on average. These counts move charge from anions to cations, so they compare only between sites with like neighbours, and to about 0.03 electron. In our tests an imbalance of under 0.2 electron followed the gradient poorly. In a few test crystals an s electron was worth about +3.6 mm/s of shift, and a p electron −0.4."]}, "run_times": {"this_property": ["r²SCAN single point with electric field gradients (36 atoms, 54 k-points): 35 s on 16 vCPUs (AMD EPYC).", "r²SCAN single point (36 atoms, 54 k-points): 42 s on 16 vCPUs (AMD EPYC).", "Together these used 21 vCPU-minutes."]}}